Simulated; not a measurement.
{"formula": "CaRuPdSi2", "space_group": "I-4m2", "property": "Mössbauer parameters", "of": {"nucleus": "99Ru"}, "method": {"name": "r²SCAN", "program": "dft", "known_error": "In our tests its isomer shifts missed 11 measured ones by 0.06 mm/s on average, of a range of 1.9."}, "notes": ["The parameters are for atoms at rest. Velocities are for the γ ray of 89.4 keV. The coupling is eQVzz, for the excited level's tabulated quadrupole moment Q of +231 mb (Stone, IAEA, INDC(NDS)-0833, 2021).", "The isomer shift is against Ru metal, from the density at the nucleus by a straight line that is fitted to the measured shifts of 11 sites. Four of those are complex ions, which we calculated in salts of our own choice. We haven't compared this nucleus's calculated couplings with measured ones."], "values": {"sites": {"Ru": {"isomer_shift_mm_per_s": -0.37, "quadrupole_coupling_mm_per_s": -0.18, "Vzz_1e21_V_per_m2": -2.36, "asymmetry": 0, "Vzz_axis": "along c"}}}, "structure": {"cell": {"a": 4.091, "c": 10.09}, "sites": [["Ca", "2a", 0, 0, 0], ["Ru", "2c", 0, 0.5, 0.25], ["Pd", "2d", 0, 0.5, 0.75], ["Si", "4e", 0, 0, 0.3751]], "relaxed_in": "r²SCAN", "starting_structure": "a calculated one from the Open Quantum Materials Database"}, "ground_state": {"method": "r²SCAN", "program": "dft", "energy_above_hull_meV_per_atom": 0, "magnetic_order": "none"}, "notes_on_the_results": {"notes": ["By Löwdin's projections, Ru's d orbitals hold 7.56 electrons, and dxy + dx²−y² − (dxz + dyz)/2 − dz² is −0.17, with z along the axis of Vzz. These counts move charge from anions to cations, so they compare only between sites with like neighbours, and to about 0.03 electron. A positive imbalance makes Vzz more positive, but uneven p orbitals, which aren't counted, often outweigh it."]}, "run_times": {"this_property": ["r²SCAN single point with electric field gradients, 2 runs (5 atoms): 19 s (2,304 k-points) and 30 s (4,608 k-points) on 4 vCPUs (AMD EPYC).", "r²SCAN single point (5 atoms, 1,125 k-points): 17 s on 4 vCPUs (AMD EPYC).", "Together these used 4.4 vCPU-minutes."]}}